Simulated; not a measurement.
{"formula": "Sc8Fe2Ag", "space_group": "Imm2", "property": "magnetic ordering temperature, exchange couplings and magnons", "method": {"name": "r²SCAN linear response, with a classical Monte Carlo", "program": "The DFT code and UppASD 6.0.2"}, "notes": ["The spins are turned slightly, with all the electrons free to relax, and the energy is mapped on E = −Σ J e·e over pairs of unit vectors, so a positive J favours parallel spins.", "The model leaves out anisotropy, which can hold a collinear order against a small gain.", "The Curie–Weiss temperature is much rougher than an ordering temperature, and can have the wrong sign where couplings compete.", "A coupling's neighbours are the number of such pairs that an atom of its first site has, on average.", "An element's sites are numbered as they come in the structure.", "The remaining notes are on the crystal's structure and ground state.", "r²SCAN puts the magnetic metals Cr, Fe and Co too low in energy beside many of their compounds, so one that has been made can seem unstable, most of all where that element is among its competing phases.", "r²SCAN can give a metal moments that are too large, or that the real one lacks, and can choose the wrong order."], "caution": "Some of these results are doubtful; see the notes after them.", "structure": {"cell": {"a": 4.825, "b": 14.583, "c": 6.523}, "sites": [["Sc", "2a", 0, 0, 0], ["Sc", "2b", 0, 0.5, 0.2117], ["Sc", "4d", 0, 0.1619, 0.6269], ["Sc", "4d", 0, 0.2098, 0.0974], ["Sc", "4d", 0, 0.3876, 0.7822], ["Fe", "4d", 0, 0.3335, 0.4026], ["Ag", "2a", 0, 0, 0.4154]], "relaxed_in": "r²SCAN", "starting_structure": "a calculated one from the Alexandria database"}, "values": {"neel_temperature_K": null, "mean_field_temperature_K": null, "curie_weiss_temperature_K": -57, "model_keeps_the_order": false, "magnon_bandwidth_meV": null, "mean_spins_by_hirshfeld_partitioning_μB": {"Fe": 2.24}, "chief_couplings": [{"pair": "Fe–Fe", "distance_Å": 4.73, "neighbours": 4, "spins": "opposed", "J_meV": -5.9}, {"pair": "Fe–Fe", "distance_Å": 4.83, "neighbours": 2, "spins": "parallel", "J_meV": -1.2}, {"pair": "Fe–Fe", "distance_Å": 4.86, "neighbours": 1, "spins": "opposed", "J_meV": 16.8}, {"pair": "Fe–Fe", "distance_Å": 6.52, "neighbours": 2, "spins": "parallel", "J_meV": 2.6}, {"pair": "Fe–Fe", "distance_Å": 6.85, "neighbours": 2, "spins": "opposed", "J_meV": -2.0}, {"pair": "Fe–Fe", "distance_Å": 8.34, "neighbours": 4, "spins": "parallel", "J_meV": 1.3}, {"pair": "Fe–Fe", "distance_Å": 8.34, "neighbours": 4, "spins": "parallel", "J_meV": -0.7}, {"pair": "Fe–Fe", "distance_Å": 9.65, "neighbours": 2, "spins": "parallel", "J_meV": -2.1}]}, "ground_state": {"method": "r²SCAN", "program": "dft", "energy_above_hull_meV_per_atom": 82, "magnetic_order": "antiferromagnetic"}, "notes_on_the_results": {"notes": ["In this calculation it is a metal. The moments on Sc4 (0.18 μB) and Sc5 (0.17 μB) count as induced, and not as spins. Induced moments are by Hirshfeld's partitioning. The spins of Fe are given the atoms' own moments, by Hirshfeld's partitioning, since the DFT code's figure for the moment that turns with each is much smaller, or of the other sign. The magnons depend on that choice, and are rough.", "All of one atom's couplings add up to: Fe +15.9 meV. In such a sum each counts as positive where it favours this order. The model fades them out between 12 and 24 Å, and each sum is of the faded ones, though the chief couplings are given whole. In the model, parallel spins lie 15 meV per spin above this order, with the structure held.", "Cooled in UppASD, the model ends in a spiral or canted state, 16 meV per spin below this order. That gain is 66.4% of the cooled state's energy. In that state the Fe–Fe pairs at 4.86 Å that are opposed in this order have a mean cosine of +1.00, and the Fe–Fe pairs at 8.34 Å that are parallel in this order have a mean cosine of −0.81.", "In a classical Monte Carlo (UppASD) the cooled state orders at 125 K, against 179 K in mean field. Since that state isn't the collinear order that was calculated, neither of its temperatures is given as a value. Couplings from small turns may not hold so far from the calculated order, so they suggest only that turning some spins would lower it.", "The response is on a k-mesh of 384 points, with a smearing of 0.1 eV.", "A metal's distant couplings converge slowly. In our test on 142 metals of up to 16 atoms, by the force theorem, a k-mesh 1.5 times as fine, with the couplings faded out by 36 Å, changed the mean-field temperature by a median 1%. It changed those stiffnesses and magnon speeds that we would give as values by a median 3%, and one in ten by over 14%, and it reversed the order's stability against small turns in 9 of the metals."]}, "run_times": {"this_property": ["r²SCAN single point (11 atoms, 64 k-points, spin-polarised, light settings): 38 s on 4 vCPUs (AMD EPYC).", "r²SCAN single point with exchange couplings (11 atoms, 384 k-points, spin-polarised): 5.2 min on 60 vCPUs (Intel Xeon).", "UppASD, classical Heisenberg Monte Carlo temperature scan with the model's ground state (2 spins and 487 couplings per cell, supercells of some thousands of spins): 6.0 min on 2 vCPUs (AMD EPYC).", "Together these used 5.4 vCPU-hours."]}}